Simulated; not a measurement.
{"formula": "Zn3BeS4", "space_group": "I-42m", "property": "barrier to an atom's migration", "of": {"atom": "S", "mechanism": "interstitial", "path": "the easiest"}, "method": {"name": "r²SCAN in a supercell, on paths from nudged elastic bands in the learned potential PET-MAD", "program": "The DFT code, with UPET 0.3.1 and ASE 3.30 for the paths", "known_error": "For insulators' own interstitials we have compared only four barriers with measurements, and plain r²SCAN was 0.2 to 0.4 eV too low for F in three fluorites, and 0.06 for Ag in AgBr."}, "notes": ["The barrier is the least energy, above the lowest form of one isolated interstitial, at which the hops that were found join into an endless path. The energy to make the interstitial, its binding to other defects, and zero-point motion are left out.", "The supercell has 64 atoms and repeats every 10.5 Å, with the crystal's lattice held. The supercell is neutral, but its interstitial may pass charge to the crystal's bands, and a real one may be charged.", "The potential's own figures, the hops' lengths, the neighbours at the saddle and the size corrections come from structures that the learned potential PET-MAD relaxed and DFT didn't. The potential was trained on r²SCAN.", "Each energy has its own size correction, for the strain between the defect and its periodic copies, which the potential finds in a cell of 320 atoms.", "For such a defect a potential can be much farther from DFT than for a simple ion in a salt.", "The search follows a limited number of forms and hops, and can miss a lower path.", "Fixed settings of the search for hops, unless a run says otherwise: BFGS relaxes the defect's forms to 0.015 eV/Å or for 150 steps, whichever comes first. Each hop is first relaxed halfway along, in up to 5 of the roomiest ways past the atoms in between. Only hops that may bear on a barrier, and a few more, get a band, by one of those ways. Another way gets one only if its middle lies below that band's top, so a lower way can be missed. A band starts with 5 to 9 images between its ends, and has springs of 1 eV/Å² and the improved tangent. FIRE moves it to 0.3 eV/Å or for 25 steps, and then, with its top image climbing and looser limits for the others, to 0.04 eV/Å or for 80 steps. A band that passes a resting place is split there. A top image that hasn't settled is then moved on its own, by BFGS. A hop is given up if its ends relax to other places, if over 0.12 eV/Å is left on its top image, or if an atom jumps over 2.2 Å between images. In a larger cell BFGS relaxes each form and saddle to 0.01 eV/Å or for 110 steps, with a saddle kept from moving along its unstable mode, or along its band if none is found. It counts as lost there if its fastest atom's distance to one of its 4 nearest neighbours changes by over 0.3 Å. Any band still running 120 minutes into the search is stopped, and so is any relaxation at 180 minutes.", "Fixed settings of the denser bands in PET-MAD: up to 12 hops that still have no saddle, and may decide the easiest path or the barrier that was asked for, get such bands from two starts, and keep the lower. Those have 7 to 35 images between their ends, whatever number the run has set, and springs of 5 eV/Å². FIRE moves them whole for up to 250 steps, and only then do their top images climb, by BFGS. They are given up 220 minutes into the search, and in this potential the search's other two limits on time are 180 minutes longer than usual.", "Fixed settings of DFT's correction of a hop: it takes up to 10 quasi-Newton steps, which start from the potential's force constants and move no atom over 0.2 Å. They end once the next is predicted to change the energy by under 0.02 eV, or 0.06 after the last that is allowed, and that change is added. A saddle whose first forces reach 0.15 eV/Å (rms) is also tested by a step off it, if any step is left.", "The remaining notes are on the crystal's structure and ground state.", "The gap in r²SCAN is typically 20 to 30% too narrow, by our tests."], "values": {"barrier_eV": 0.32, "path_crosses_the_crystal": "in the ab plane", "hops_calculated_in_DFT": [{"between": "form A and form C", "length_Å": 1.03, "saddle_above_the_lowest_form_eV": 0.13}, {"between": "form A and form A", "atoms_move_by_Å": [1.36, 1.1, 1.1], "saddle_above_the_lowest_form_eV": 0.29}, {"between": "form C and form C", "atoms_move_by_Å": [2.2, 1.0, 1.0], "saddle_above_the_lowest_form_eV": 0.32}], "energy_above_the_lowest_form_eV": {"form A": 0.0, "form B": 0.02, "form C": 0.07}, "neighbours_of_the_atom_that_moves_farthest": {"at_the_limiting_saddle": "1 Zn at 2.16 Å, 2 more Zn at 2.89 Å and 2 Be at 3.02 to 3.06 Å", "nearest_other_atom_there": "S at 2.29 Å", "nearest_Zn_there_had_they_not_moved": "1.45 Å"}, "size_correction_in_the_barrier_eV": 0.0, "by_the_learned_potential_alone": {"barrier_eV": 0.42, "energies_along_the_limiting_hop_without_size_correction_eV": [0.23, 0.32, 0.39, 0.42, 0.4, 0.32, 0.22], "limiting_hop_bows_by_Å": 0.1}}, "structure": {"cell": {"a": 5.262, "c": 10.485}, "sites": [["Zn", "2a", 0, 0, 0], ["Zn", "4d", 0, 0.5, 0.25], ["Be", "2b", 0, 0, 0.5], ["S", "8i", 0.2329, 0.2329, 0.382]], "relaxed_in": "r²SCAN", "starting_structure": "a calculated one from the Alexandria database"}, "ground_state": {"method": "r²SCAN", "program": "dft", "energy_above_hull_meV_per_atom": 12, "magnetic_order": "none"}, "notes_on_the_results": {"notes": ["As the potential relaxes it, without DFT, the interstitial can rest in several forms. Form A is a pair of S atoms 2.10 Å apart, in place of one on a site of S. Form B, which is 0.13 eV higher, is a pair of S atoms 2.09 Å apart, in place of one on a site of S. Form C, which is 0.24 eV higher, is a pair of S atoms 2.02 Å apart, in place of one on a site of S. Form D, which is 0.24 eV higher, is a pair of S atoms 2.03 Å apart, in place of one on a site of S.", "For the lowest interstitial, the limiting saddle, the other forms and the other saddles, DFT's energy is that of a structure which the potential relaxed and DFT didn't, since DFT's forces on it were already small.", "The interstitial and the saddle were both started with a spin, and ended with none.", "On the potential's interstitial and saddle, r²SCAN found forces of 0.06 eV/Å (rms), for which the change from relaxing, under 0.02 eV, was only estimated.", "Of 40 candidate hops, the potential has a finished band for 29. The search dropped 8 of the 40 beforehand, for lying over about 5 eV halfway or for sliding to another resting place. With no correction for the cell's size, it has the limiting hop's top at 0.42 eV. The lowest hops that this calculation left to the potential are one from form A to form B, of 1.54 Å, with its top at 0.29 eV; one from form D to form D, of 0.81 Å along ⟨110⟩, at 0.31 eV; one from form B to form D, in which 2 atoms move, but not in step, by 1.25 and 1.20 Å, at 0.34 eV. Those with no finished band include one from form B to form C, in which 3 atoms move, by 2.29, 1.01 and 1.00 Å, whose roughly relaxed middle lies at 0.74 eV.", "Joining hops into one network in all three directions takes 0.59 eV, by a calculation that rests partly on structures which only the potential relaxed.", "In the supercell the potential has 0.42 eV for the saddle that limits its own easiest path, and on the same structures, with no atom moved, a second potential, PET-OMat, has 0.34 eV."]}, "run_times": {"this_property": ["The learned potential PET-MAD, relaxations and nudged elastic bands for an interstitial's hops, then single points of the smaller cell in PET-OMat (65 atoms, at least 29 paths, minima and saddles relaxed again with 321 atoms): 43 min on 16 vCPUs (AMD EPYC).", "The learned potential PET-MAD, finite-difference Hessian to precondition DFT's steps, 6 runs (65 atoms): 34 to 36 s each on 4 vCPUs (Intel Xeon), summing to 3.5 min.", "r²SCAN single point, 6 runs (65 atoms, 1 k-point, spin-polarised): 32 to 42 s each on 4 vCPUs (AMD EPYC), summing to 3.6 min.", "Together these used 12 vCPU-hours."]}}